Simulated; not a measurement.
{"formula": "K4LiCu3F12", "space_group": "Im-3m", "property": "Bader charges", "method": {"name": "r²SCAN, with Bader's analysis of the density", "program": "our DFT code", "known_error": "In our tests on over 100 crystals, our DFT code's and VASP's mean charges of an element differed by 0.01 e in the median, and by about 0.3 e at most, in perchlorates, where our DFT code's match a calculation with all the electrons."}, "notes": ["Sites are numbered by element in the order of the structure's list, and are given only where an element's atoms differ by 0.05 e or more.", "A range is over the atoms of one site, which the magnetic order or its distortion makes unlike.", "A Bader charge is not an oxidation state: in a salt it's usually smaller, and in an alloy it also counts how the atoms share the space.", "Our own script averages the atoms' charges, and gives any maximum of the density on a bond between two like atoms of a non-metal or metalloid to those atoms.", "The remaining notes are on the crystal's structure and ground state.", "r²SCAN can choose the wrong magnetic order, or give one to a crystal that really has none."], "caution": "The crystal's structure or ground state is in some doubt; see the notes after the results.", "structure": {"cell": {"a": 7.984}, "sites": [["K", "8c", 0.25, 0.25, 0.25], ["Li", "2a", 0, 0, 0], ["Cu", "6b", 0, 0.5, 0.5], ["F", "12d", 0.25, 0, 0.5], ["F", "12e", 0.2629, 0, 0]], "relaxed_in": "r²SCAN", "starting_structure": "a calculated one from the Alexandria database"}, "values": {"mean_charges_e": {"K": 0.9, "Li": 0.93, "Cu": 1.53, "F": -0.76}, "charges_of_unlike_sites_e": {"Cu": {"from": 1.5, "to": 1.6}}, "mean_basin_volumes_Å3": {"K": 17.1, "Li": 3.2, "Cu": 7.8, "F": 13.3}}, "ground_state": {"method": "r²SCAN", "program": "our DFT code", "energy_above_hull_meV_per_atom": 0, "magnetic_order": "antiferromagnetic", "kind_of_order_is_decided_in_this_method": false}, "notes_on_the_results": {"notes": ["The remaining notes are on the crystal's structure and ground state.", "The magnetic order is undecided, since the states that were compared may fill their orbitals differently.", "In its magnetic order, a distortion strains the crystal by up to 1.8% and shifts atoms by up to 0.06 Å, which is averaged out in the structure that is given.", "Without a U, the gap in r²SCAN of a compound with moments on an open d shell can be several times too narrow."]}, "run_times": {"this_property": ["Our DFT code, r²SCAN single point with Bader charges (40 atoms, 256 k-points, spin-polarised): 2.9 min on 16 vCPUs (Intel Xeon)."]}}